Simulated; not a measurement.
{"material": "Fm-3m NbN(100) on P-6m2 TaN(10-10)", "family": "joints between two conductors", "design": {"substrate": "TaN P-6m2", "film": "NbN", "fit": 1}, "method": "One abrupt interface between two stoichiometric slabs in vacuum, at 0 K, with the film strained to the substrate. Indices are on the axes of each space group's standard setting. Each crystal was relaxed beforehand in r²SCAN+rVV10 in VASP. The learned potential PET-MAD ranked its faces and endings, and with D3 chose the arrangement, and but for magnetic metals and some other magnets set the film's thinning and inner displacements and each slab's far face, which DFT holds as they are. r²SCAN+rVV10 in our DFT code (PAW, 480 eV, dipole correction) relaxed up to 6 Å on each side of the interface, and the same atoms of each slab alone, for up to three pairs of endings. The values are those of the pair with the highest work of separation less the cost of its two cuts, which is the potential's less what the bare slabs gain in DFT.", "check_against_measurements": {"summary": "The works were compared with published values for 30 pairs. The 6 pairs of solid elements, whose values rest on estimated surface energies, were 0.27 J/m² off (root mean square), but the 24 of a metal on a carbide, nitride or boride, mostly measured as liquid drops and then raised by 28% (the median by which the solid metals' calculated surface energies exceed their liquids' measured surface tensions), were 1.3 J/m² too high on average, and their differences hardly beat predicting none (1.15 against 1.26 J/m²). The work functions of 41 faces, nearly all of elements, were 0.31 eV off, and 0.11 eV too low on average. Works between other compounds, and the distance, are unchecked. About a fifth of the library was added after this comparison: most of its magnets, ordered alloys and semimetals, every crystal of over 24 atoms, and those with Pr, Nd or a noble gas.", "properties": {"work of separation": {"bar": "missed, with an error in a change of 1.18 J/m², against a bar of 0.45 and 1.44 for predicting no change", "least_change_taken_as_resolved": "1.45 J/m²"}, "contact potential": {"bar": "missed, with an error in a change of 0.41 eV, against a bar of 0.30 and 0.82 for predicting no change", "least_change_taken_as_resolved": "0.45 eV"}}}, "warnings": ["Nothing tests how far the two crystals would react in time, or whether this interface could be grown. Other faces, endings or oxygen contents can give very different values."], "substrate": {"formula": "TaN", "space_group": "P-6m2", "lattice_lengths_A": [2.931, 2.931, 2.881], "face": "(10-10)", "cells_in_the_ending": 1, "outer_planes_before_relaxing": "N, Ta at 0.8 Å, N at 2.5 Å", "on_the_relaxed_bare_face": "each element's outermost atom lies at a depth of 0.0 Å for N and 0.6 Å for Ta", "bare_work_function_eV": 5.47}, "film": {"formula": "NbN", "space_group": "Fm-3m", "lattice_lengths_A": [4.404, 4.404, 4.404], "face": "(100)", "cells_in_the_ending": 1, "outer_planes_before_relaxing": "NbN, NbN at 2.2 Å", "on_the_relaxed_bare_face": "each element's outermost atom lies at a depth of 0.0 Å for N and 0.4 Å for Nb", "note": "The lattice lengths are the unstrained crystal's, and the bare levels the strained film's.", "bare_work_function_eV": 3.26}, "fit": "8 cells of NbN(100) on 9 of TaN(10-10), with [010] along [0001], in 76.0 Å² and 186 atoms; the film is strained by −0.2% and −1.9% in the plane and +0.6% along its normal", "values": {"work_of_separation_J_per_m2": 1.9, "shortest_distance_across_A": 1.96, "contact_potential_eV": -2.22}, "standard_errors": {}, "definitions": {"work_of_separation_J_per_m2": "The energy to part the interface into two relaxed slabs, with the film still strained.", "shortest_distance_across_A": "The shortest distance between an atom of the substrate and one of the film.", "contact_potential_eV": "The film's work function less the substrate's, on the bare faces that join."}, "search": ["the learned potential PET-MAD, with D3's dispersion, relaxed 32 placings, and has a work of separation of 1.90 J/m² for this one", "TaN ends, before relaxing and in one cell of its face, in N, Ta at 0.8 Å, N at 2.5 Å", "NbN ends, before relaxing and in one cell of its face, in NbN, NbN at 2.2 Å"], "other_endings": [], "bonding": "shortest distance across 1.96 Å (Nb–N, the film's atom first); contacts within 1.17 times their covalent radii and 0.7 Å of both atoms' shortest: Nb–N 11.8 per nm² at 1.96–2.48 Å, Nb–Ta 6.6 per nm² at 3.04–3.28 Å", "structure": {"cell_A": [[8.642, 0.0, 0.0], [0.0, 8.792, 0.0], [0.0, 0.0, 38.4]], "symbols": "Ta N Ta N Ta N Ta N Ta N Ta N Ta N Ta N Ta N Ta N Ta N Ta N Ta N Ta N Ta N Ta N Ta N Ta N Ta N Ta N Ta N Ta N Ta N Ta N Ta N Ta N Ta N Ta N Ta N Ta N Ta N Ta N Ta N Ta N Ta N Ta N Ta N Ta N Ta N Ta N Ta N Ta N Ta N Ta N Ta N Nb N Nb N Nb N Nb N Nb N Nb N Nb N Nb N Nb N Nb N Nb N Nb N Nb N Nb N Nb N Nb N Nb N Nb N Nb N Nb N Nb N Nb N Nb N Nb N Nb N Nb N Nb N Nb N Nb N Nb N Nb N Nb N Nb N Nb N Nb N Nb N Nb N Nb N Nb N Nb N Nb N Nb N Nb N Nb N Nb N Nb N Nb N Nb N", "substrate_atoms": 90, "positions_from_the_learned_potential_A": [[0.0, 2.93, 7.01], [1.44, 1.47, 7.85], [0.0, 1.47, 9.53], [1.44, 8.79, 10.38], [0.0, 2.93, 12.06], [1.44, 1.47, 12.91], [0.0, 1.47, 14.62], [1.43, 8.79, 15.43], [0.01, 8.79, 17.19], [1.53, 1.47, 17.85], [0.0, 5.86, 7.01], [1.44, 4.4, 7.85], [0.0, 4.4, 9.53], [1.44, 2.93, 10.38], [0.0, 5.86, 12.06], [1.44, 4.4, 12.91], [0.0, 4.39, 14.61], [1.43, 2.94, 15.43], [0.01, 2.93, 17.19], [1.41, 4.37, 17.95], [0.0, 0.0, 7.01], [1.44, 7.33, 7.85], [0.0, 7.33, 9.53], [1.44, 5.86, 10.38], [0.0, 8.79, 12.06], [1.44, 7.33, 12.91], [0.0, 7.33, 14.61], [1.46, 5.86, 15.45], [0.01, 5.86, 17.13], [1.41, 7.35, 17.95], [2.88, 2.93, 7.01], [4.32, 1.47, 7.85], [2.88, 1.47, 9.53], [4.32, 8.79, 10.38], [2.88, 2.93, 12.06], [4.32, 1.47, 12.91], [2.88, 1.47, 14.6], [4.33, 8.79, 15.43], [2.88, 8.79, 17.15], [4.23, 1.47, 17.86], [2.88, 5.86, 7.01], [4.32, 4.4, 7.85], [2.88, 4.4, 9.53], [4.32, 2.93, 10.38], [2.88, 5.86, 12.06], [4.32, 4.4, 12.91], [2.88, 4.4, 14.62], [4.33, 2.94, 15.43], [2.88, 2.94, 17.15], [4.35, 4.37, 17.95], [2.88, 0.0, 7.01], [4.32, 7.33, 7.85], [2.88, 7.33, 9.53], [4.32, 5.86, 10.38], [2.88, 8.79, 12.06], [4.32, 7.33, 12.91], [2.88, 7.32, 14.62], [4.3, 5.86, 15.45], [2.88, 5.86, 17.21], [4.35, 7.35, 17.95], [5.76, 2.93, 7.01], [7.2, 1.47, 7.85], [5.76, 1.47, 9.53], [7.2, 8.79, 10.38], [5.76, 2.93, 12.06], [7.2, 1.47, 12.91], [5.77, 1.47, 14.62], [7.2, 8.78, 15.44], [5.76, 8.79, 17.19], [7.2, 1.47, 17.88], [5.76, 5.86, 7.01], [7.2, 4.4, 7.85], [5.76, 4.4, 9.53], [7.2, 2.93, 10.38], [5.76, 5.86, 12.06], [7.2, 4.4, 12.91], [5.76, 4.39, 14.61], [7.2, 2.94, 15.44], [5.75, 2.93, 17.19], [7.2, 4.5, 17.87], [5.76, 0.0, 7.01], [7.2, 7.33, 7.85], [5.76, 7.33, 9.53], [7.2, 5.86, 10.38], [5.76, 8.79, 12.06], [7.2, 7.33, 12.91], [5.76, 7.33, 14.61], [7.2, 5.86, 15.41], [5.76, 5.86, 17.13], [7.2, 7.22, 17.87], [2.89, 8.04, 31.1], [2.89, 1.44, 31.39], [2.88, 1.45, 29.18], [2.88, 8.04, 28.97], [2.88, 8.04, 26.8], [2.88, 1.44, 26.8], [2.88, 1.3, 24.58], [2.88, 7.87, 24.68], [2.88, 8.18, 22.49], [2.88, 1.55, 22.33], [2.89, 1.43, 19.74], [2.88, 8.05, 20.36], [7.21, 8.04, 31.1], [7.21, 1.44, 31.39], [7.2, 1.45, 29.18], [7.2, 8.04, 28.97], [7.2, 8.04, 26.8], [7.2, 1.44, 26.8], [7.2, 1.3, 24.56], [7.2, 7.87, 24.69], [7.2, 8.12, 22.48], [7.21, 1.51, 22.36], [7.21, 1.43, 19.9], [7.2, 8.08, 20.38], [0.73, 5.84, 31.1], [0.73, 8.04, 31.39], [0.72, 8.04, 29.18], [0.72, 5.84, 28.97], [0.72, 5.84, 26.8], [0.72, 8.04, 26.8], [0.72, 8.19, 24.55], [0.72, 6.01, 24.67], [0.7, 5.75, 22.46], [0.72, 7.96, 22.3], [0.76, 7.98, 19.91], [0.71, 5.82, 20.32], [2.89, 3.64, 31.1], [2.89, 5.84, 31.39], [2.88, 5.84, 29.18], [2.88, 3.64, 28.97], [2.88, 3.64, 26.8], [2.88, 5.84, 26.8], [2.89, 5.69, 24.57], [2.88, 3.48, 24.66], [2.88, 3.73, 22.45], [2.88, 5.99, 22.42], [2.88, 5.75, 20.36], [2.88, 3.6, 20.31], [5.05, 5.84, 31.1], [5.05, 8.04, 31.39], [5.04, 8.04, 29.18], [5.04, 5.84, 28.97], [5.04, 5.84, 26.8], [5.04, 8.04, 26.8], [5.04, 8.19, 24.55], [5.05, 6.01, 24.67], [5.06, 5.75, 22.47], [5.04, 7.96, 22.3], [5.0, 7.98, 19.91], [5.05, 5.82, 20.33], [7.21, 3.64, 31.1], [7.21, 5.84, 31.39], [7.2, 5.84, 29.18], [7.2, 3.64, 28.97], [7.2, 3.64, 26.8], [7.2, 5.84, 26.8], [7.21, 5.69, 24.57], [7.2, 3.47, 24.69], [7.2, 3.71, 22.48], [7.2, 5.9, 22.31], [7.2, 5.85, 19.76], [7.2, 3.63, 20.38], [0.73, 1.44, 31.1], [0.73, 3.64, 31.39], [0.72, 3.64, 29.18], [0.72, 1.45, 28.97], [0.72, 1.44, 26.8], [0.72, 3.64, 26.8], [0.72, 3.79, 24.55], [0.72, 1.61, 24.68], [0.73, 1.36, 22.46], [0.72, 3.56, 22.3], [0.75, 3.68, 19.95], [0.71, 1.4, 20.37], [5.05, 1.44, 31.1], [5.05, 3.64, 31.39], [5.04, 3.64, 29.18], [5.04, 1.45, 28.97], [5.04, 1.44, 26.8], [5.04, 3.64, 26.8], [5.05, 3.79, 24.55], [5.04, 1.61, 24.68], [5.04, 1.36, 22.46], [5.04, 3.56, 22.3], [5.02, 3.68, 19.94], [5.06, 1.4, 20.37]], "relaxed_positions_A": [[0.0, 2.93, 7.01], [1.44, 1.47, 7.85], [0.0, 1.47, 9.53], [1.44, 8.79, 10.38], [0.0, 2.93, 12.06], [1.44, 1.47, 12.91], [0.0, 1.47, 14.61], [1.44, 8.79, 15.45], [0.01, 8.79, 17.16], [1.55, 1.47, 17.83], [0.0, 5.86, 7.01], [1.44, 4.4, 7.85], [0.0, 4.4, 9.53], [1.44, 2.93, 10.38], [0.0, 5.86, 12.06], [1.44, 4.4, 12.91], [0.0, 4.39, 14.61], [1.45, 2.93, 15.45], [0.01, 2.93, 17.16], [1.42, 4.37, 17.96], [0.0, 0.0, 7.01], [1.44, 7.33, 7.85], [0.0, 7.33, 9.53], [1.44, 5.86, 10.38], [0.0, 8.79, 12.06], [1.44, 7.33, 12.91], [0.0, 7.33, 14.61], [1.45, 5.86, 15.47], [-0.01, 5.86, 17.15], [1.42, 7.35, 17.96], [2.88, 2.93, 7.01], [4.32, 1.47, 7.85], [2.88, 1.47, 9.53], [4.32, 8.79, 10.38], [2.88, 2.93, 12.06], [4.32, 1.47, 12.91], [2.88, 1.47, 14.6], [4.32, 8.79, 15.45], [2.88, 8.8, 17.15], [4.21, 1.47, 17.83], [2.88, 5.86, 7.01], [4.32, 4.4, 7.85], [2.88, 4.4, 9.53], [4.32, 2.93, 10.38], [2.88, 5.86, 12.06], [4.32, 4.4, 12.91], [2.88, 4.4, 14.62], [4.32, 2.93, 15.45], [2.88, 2.93, 17.14], [4.34, 4.37, 17.96], [2.88, 0.0, 7.01], [4.32, 7.33, 7.85], [2.88, 7.33, 9.53], [4.32, 5.86, 10.38], [2.88, 8.79, 12.06], [4.32, 7.33, 12.91], [2.88, 7.32, 14.62], [4.31, 5.86, 15.47], [2.88, 5.86, 17.19], [4.35, 7.35, 17.96], [5.76, 2.93, 7.01], [7.2, 1.47, 7.85], [5.76, 1.47, 9.53], [7.2, 8.79, 10.38], [5.76, 2.93, 12.06], [7.2, 1.47, 12.91], [5.76, 1.47, 14.61], [7.2, 8.79, 15.45], [5.76, 8.79, 17.16], [7.2, 1.47, 17.82], [5.76, 5.86, 7.01], [7.2, 4.4, 7.85], [5.76, 4.4, 9.53], [7.2, 2.93, 10.38], [5.76, 5.86, 12.06], [7.2, 4.4, 12.91], [5.76, 4.39, 14.61], [7.2, 2.94, 15.45], [5.76, 2.93, 17.16], [7.2, 4.5, 17.86], [5.76, 0.0, 7.01], [7.2, 7.33, 7.85], [5.76, 7.33, 9.53], [7.2, 5.86, 10.38], [5.76, 8.79, 12.06], [7.2, 7.33, 12.91], [5.76, 7.33, 14.61], [7.2, 5.86, 15.42], [5.77, 5.86, 17.15], [7.2, 7.23, 17.84], [2.89, 8.04, 31.16], [2.89, 1.45, 31.44], [2.88, 1.45, 29.23], [2.88, 8.04, 29.03], [2.88, 8.04, 26.86], [2.88, 1.44, 26.86], [2.88, 1.32, 24.68], [2.87, 7.9, 24.74], [2.88, 8.17, 22.52], [2.88, 1.53, 22.36], [2.88, 1.44, 19.83], [2.88, 8.06, 20.38], [7.21, 8.04, 31.16], [7.21, 1.45, 31.44], [7.2, 1.45, 29.23], [7.2, 8.04, 29.03], [7.2, 8.04, 26.86], [7.2, 1.44, 26.86], [7.2, 1.29, 24.68], [7.19, 7.89, 24.75], [7.21, 8.06, 22.52], [7.2, 1.47, 22.43], [7.2, 1.42, 19.78], [7.2, 8.07, 20.38], [0.73, 5.84, 31.16], [0.73, 8.04, 31.44], [0.72, 8.04, 29.23], [0.72, 5.84, 29.03], [0.72, 5.84, 26.86], [0.72, 8.04, 26.86], [0.7, 8.16, 24.48], [0.71, 6.0, 24.76], [0.69, 5.79, 22.56], [0.72, 7.97, 22.26], [0.74, 7.99, 19.9], [0.72, 5.8, 20.37], [2.89, 3.64, 31.16], [2.89, 5.84, 31.44], [2.88, 5.84, 29.23], [2.88, 3.64, 29.03], [2.88, 3.64, 26.86], [2.88, 5.84, 26.86], [2.88, 5.73, 24.58], [2.88, 3.5, 24.69], [2.88, 3.72, 22.48], [2.88, 5.96, 22.49], [2.88, 5.76, 20.47], [2.88, 3.6, 20.35], [5.05, 5.84, 31.16], [5.05, 8.04, 31.44], [5.04, 8.04, 29.23], [5.04, 5.84, 29.03], [5.04, 5.84, 26.86], [5.04, 8.04, 26.86], [5.04, 8.16, 24.48], [5.04, 6.01, 24.76], [5.07, 5.79, 22.56], [5.04, 7.98, 22.26], [5.02, 7.99, 19.9], [5.04, 5.8, 20.37], [7.21, 3.64, 31.16], [7.21, 5.84, 31.44], [7.2, 5.84, 29.23], [7.2, 3.64, 29.03], [7.2, 3.64, 26.86], [7.2, 5.84, 26.86], [7.2, 5.73, 24.55], [7.2, 3.5, 24.72], [7.2, 3.73, 22.51], [7.2, 5.88, 22.24], [7.2, 5.85, 19.9], [7.2, 3.63, 20.39], [0.73, 1.44, 31.16], [0.73, 3.64, 31.44], [0.72, 3.64, 29.23], [0.72, 1.45, 29.03], [0.72, 1.44, 26.86], [0.72, 3.64, 26.86], [0.72, 3.79, 24.64], [0.72, 1.58, 24.71], [0.73, 1.35, 22.5], [0.71, 3.59, 22.38], [0.74, 3.67, 19.9], [0.72, 1.43, 20.39], [5.05, 1.44, 31.16], [5.05, 3.64, 31.44], [5.04, 3.64, 29.23], [5.04, 1.45, 29.03], [5.04, 1.44, 26.86], [5.04, 3.64, 26.86], [5.04, 3.79, 24.64], [5.04, 1.58, 24.71], [5.03, 1.35, 22.5], [5.05, 3.59, 22.38], [5.02, 3.67, 19.9], [5.04, 1.43, 20.39]], "largest_force_eV_per_A": 0.119}, "run_times": ["structure search with the learned potential PET-MAD and D3 (186 atoms): 364 s on 16 vCPUs (AMD EPYC).", "r²SCAN+rVV10 relaxation of a slab in our DFT code, 3 runs (90 to 186 atoms): 57 to 1,237 s each on 16 vCPUs (AMD EPYC, Intel Xeon).", "r²SCAN+rVV10 single point of a slab in our DFT code, 3 runs (90 to 186 atoms): 68 to 367 s each on 16 vCPUs (AMD EPYC)."]}